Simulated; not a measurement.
{"formula": "La6Cu6O17", "space_group": "C2/m", "property": "orbital make-up of the electronic states", "method": {"name": "r²SCAN, with Löwdin's projections of the states", "program": "our DFT code", "known_error": "In our tests on 61 crystals, our DFT code and VASP agreed within 0.05 eV on a centre and 1 point on a share nine times in ten, but another choice of orbitals often changes a share by 10 to 60% of itself, and typically moves a centre by 0.1 eV, or by 0.3 for an early metal's d and 0.7 for a metal's p."}, "notes": ["Our DFT code projects the states on free atoms' orbitals, made orthogonal by Löwdin's method, and our own script averages over energy, so counts and shares are approximate.", "A shell's centre is the mean energy of the middle 80% of its filled states, over all its element's atoms, and its marks are the means around their 10% and 90% points. Its count includes its share of the bonds, so a formally empty shell has one too.", "What a shell has below the lowest energy that is counted, as in the 2s bands of N, O and F, is left out, so its count can be short.", "Energies are from the Fermi level, and states are counted down to −12 eV. A shell may have gaps between its marks, so its centre is a mean and needn't be a level. Weight in a distant band can pull a mark far out, and the centre too.", "Densities of states are of both spins, and are converged to about 5%, except beside narrow peaks and in dips. Those at the Fermi level are averaged over about 0.1 eV, so beside a steep edge they take in its tail.", "The rest of the states lies in shells that aren't named, such as most elements' outer s, or in no orbital, as between the atoms. Most metals' empty p shells aren't projected on, so their neighbours' counts and shares take in part of that weight.", "The d shell of La is wide enough to take in part of the neighbours' states, so its weight in the filled states and at the Fermi level can be too high.", "The f shell of La is empty in the free atom, so its count is mixed in from other states, and its weight in the filled states and at the Fermi level depends much on the projection."], "caution": "The crystal's structure or ground state is in some doubt; see the notes after the results.", "values": {"filled_shells": {"La 5d": {"electrons_per_atom": 1.1, "centre_eV": -2.97, "lower_mark_eV": -5.0, "upper_mark_eV": -1.1}, "La 4f": {"electrons_per_atom": 0.2, "centre_eV": -1.85, "lower_mark_eV": -4.1, "upper_mark_eV": -0.7}, "Cu 3d": {"electrons_per_atom": 9.1, "centre_eV": -3.01, "lower_mark_eV": -5.0, "upper_mark_eV": -1.1}, "O 2p": {"electrons_per_atom": 4.8, "centre_eV": -2.59, "lower_mark_eV": -5.1, "upper_mark_eV": -0.8}}, "states_at_the_fermi_level_per_eV_per_atom": 0.14, "mean_states_per_eV_per_atom_in_ranges_from_the_fermi_level": {"−1.5 to 0 eV": 0.86, "−0.3 to 0 eV": 0.37, "0 to 0.3 eV": 0.14, "0 to 1.5 eV": 0.18}, "shares_at_the_fermi_level_percent": {"O 2p": 50, "Cu 3d": 39, "La 5d": 1, "La 4f": 1, "the rest": 9}, "states_at_the_fermi_level_per_eV_per_atom_of_its_element": {"La 5d": 0.01, "La 4f": 0.007, "Cu 3d": 0.27, "O 2p": 0.12}}, "structure": {"cell": {"a": 6.731, "b": 11.681, "c": 10.493, "beta": 97.13}, "sites": [["La", "4i", 0.4564, 0, 0.7606], ["La", "8j", 0.048, 0.1666, 0.26], ["Cu", "2a", 0, 0, 0], ["Cu", "2c", 0, 0, 0.5], ["Cu", "4e", 0.25, 0.25, 0], ["Cu", "4h", 0, 0.3374, 0.5], ["O", "2d", 0, 0.5, 0.5], ["O", "4g", 0, 0.1667, 0], ["O", "4h", 0, 0.1684, 0.5], ["O", "4i", 0.113, 0, 0.6668], ["O", "4i", 0.1884, 0, 0.1418], ["O", "8j", 0.0973, 0.3375, 0.6693], ["O", "8j", 0.1972, 0.3305, 0.1416]], "relaxed_in": "r²SCAN", "starting_structure": "a calculated one from the Materials Project"}, "ground_state": {"method": "r²SCAN", "program": "our DFT code", "energy_above_hull_meV_per_atom": 69, "magnetic_order": "none"}, "notes_on_the_results": {"notes": ["Within 1.5 eV of the Fermi level the density of states, per eV and atom and averaged over about 0.1 eV, is highest (1.47) at −0.80 eV. It stays above half of that from −2.98 to −0.58 eV. Within 1.5 eV of the Fermi level it is lowest (0.054) at the upper end of that range.", "The remaining notes are on the crystal's structure and ground state.", "Learned potentials relaxed some other structures of this formula and put them higher, and DFT didn't calculate them, so one may still be lower.", "By the formula's charges, there are holes on its Cu or its anions, which r²SCAN may spread too far. So the real crystal may have moments or a gap, as most other salts with such holes do in our calculations."]}, "run_times": {"this_property": ["Our DFT code, r²SCAN single point with density of states (29 atoms, 144 k-points, 1,008-point k-mesh for the density of states): 2.1 min on 16 vCPUs (AMD EPYC)."]}}